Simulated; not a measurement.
{"formula": "PtTe", "space_group": "R-3m", "property": "orbital make-up of the electronic states", "method": {"name": "r²SCAN+rVV10, with Löwdin's projections of the states", "program": "our DFT code", "known_error": "In our tests on 61 crystals, our DFT code and VASP agreed within 0.05 eV on a centre and 1 point on a share nine times in ten, but another choice of orbitals often changes a share by 10 to 60% of itself, and typically moves a centre by 0.1 eV, or by 0.3 for an early metal's d and 0.7 for a metal's p."}, "notes": ["Our DFT code projects the states on free atoms' orbitals, made orthogonal by Löwdin's method, and our own script averages over energy, so counts and shares are approximate.", "A shell's centre is the mean energy of the middle 80% of its filled states, over all its element's atoms, and its marks are the means around their 10% and 90% points. Its count includes its share of the bonds, so a formally empty shell has one too.", "Energies are from the Fermi level, and states are counted down to −12 eV, or −17 for Te 5s and Te 5p. A shell may have gaps between its marks, so its centre is a mean and needn't be a level. Weight in a distant band can pull a mark far out, and the centre too.", "Densities of states are of both spins, and are converged to about 5%, except beside narrow peaks and in dips. Those at the Fermi level are averaged over about 0.1 eV, so beside a steep edge they take in its tail.", "The rest of the states lies in shells that aren't named, such as most elements' outer s, or in no orbital, as between the atoms. Most metals' empty p shells aren't projected on, so their neighbours' counts and shares take in part of that weight.", "These states are calculated without spin–orbit coupling, which would split Pt 5d and Te 5p.", "The remaining notes are on the crystal's structure and ground state.", "A crystal with this formula and space group has been made, but this one began from another, predicted structure, and needn't have the same arrangement of atoms."], "values": {"filled_shells": {"Pt 5d": {"electrons_per_atom": 8.9, "centre_eV": -3.46, "lower_mark_eV": -5.6, "upper_mark_eV": -1.6}, "Te 5s": {"electrons_per_atom": 1.9, "centre_eV": -11.68, "lower_mark_eV": -12.7, "upper_mark_eV": -5.9}, "Te 5p": {"electrons_per_atom": 4.0, "centre_eV": -3.51, "lower_mark_eV": -6.2, "upper_mark_eV": -0.6}}, "states_at_the_fermi_level_per_eV_per_atom": 0.48, "mean_states_per_eV_per_atom_in_ranges_from_the_fermi_level": {"−1.5 to 0 eV": 0.59, "−0.3 to 0 eV": 0.56, "0 to 0.3 eV": 0.44, "0 to 1.5 eV": 0.35}, "shares_at_the_fermi_level_percent": {"Te 5p": 63, "Pt 5d": 28, "Te 5s": 2, "the rest": 8}, "states_at_the_fermi_level_per_eV_per_atom_of_its_element": {"Pt 5d": 0.27, "Te 5s": 0.016, "Te 5p": 0.61}}, "structure": {"cell": {"a": 3.93, "c": 21.781}, "sites": [["Pt", "6c", 0, 0, 0.2008], ["Te", "6c", 0, 0, 0.4075]], "relaxed_in": "r²SCAN+rVV10", "starting_structure": "a calculated one from the Alexandria database"}, "ground_state": {"method": "r²SCAN+rVV10", "program": "our DFT code", "energy_above_hull_meV_per_atom": 41, "magnetic_order": "none"}, "notes_on_the_results": {"notes": ["Within 1.5 eV of the Fermi level the density of states, per eV and atom and averaged over about 0.1 eV, is highest (0.79) at −1.05 eV. Within 1.5 eV of the Fermi level it is lowest (0.25) at +1.15 eV.", "The remaining notes are on the crystal's structure and ground state.", "The crystal lies 41 meV per atom above another structure of this formula, a measured one (COD 8104022) in space group R-3m too but with its atoms arranged differently."]}, "run_times": {"this_property": ["Our DFT code, r²SCAN+rVV10 single point with density of states (4 atoms, 11×11×11 k-mesh, 20×20×20 k-mesh for the density of states): 18 s on 16 vCPUs (AMD EPYC)."]}}